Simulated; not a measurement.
{"formula": "Rb2Rh(NO3)5·H2O", "space_group": "P-1", "property": "spin–orbit splittings at the band edges", "method": {"name": "r²SCAN with spin–orbit coupling", "program": "dft", "known_error": "In our tests on 11 semiconductors with no atom heavier than tellurium, r²SCAN's split-off energies were typically 5% under the measured ones (in Carrier and Wei, arXiv:cond-mat/0403409), while its gaps are usually too narrow, and its spin splittings have had only one test against measurement (Sakano et al., arXiv:1205.3005)."}, "notes": ["The bands, and so the gap, were made self-consistent with spin–orbit coupling, with no atom moved.", "The crystal has an inversion, which with time reversal keeps every level twofold, so no band's spins are split.", "Coordinates of k are in the reciprocal axes of the conventional cell.", "The remaining notes are on the crystal's structure and ground state.", "In our tests on compounds of Rh, Ir, Pd, Pt or Au with oxygen or a halogen, the gap in r²SCAN was typically 30 to 50% narrower than HSE06's, which may itself be too wide."], "values": {"r²SCAN_gap_without_the_coupling_eV": 3.0, "r²SCAN_gap_with_the_coupling_eV": 2.99, "valence_top_at": "zone-boundary point k = (0.5, 0, 0)", "conduction_bottom_at": "near k = (0.25, 0, 0.17)", "valence_spin_splitting_meV": 0, "valence_spin_splitting_coefficient_α_eV_Å": 0, "conduction_spin_splitting_meV": 0, "conduction_spin_splitting_coefficient_α_eV_Å": 0}, "structure": {"cell": {"a": 7.293, "b": 8.622, "c": 11.991, "alpha": 80.48, "beta": 72.89, "gamma": 74.61}, "sites": [["Rb", "2i", 0.0185, 0.1844, 0.3068], ["Rb", "2i", 0.4593, 0.2762, 0.9041], ["Rh", "1a", 0, 0, 0], ["Rh", "1h", 0.5, 0.5, 0.5], ["N", "2i", 0.0112, 0.1944, 0.7709], ["N", "2i", 0.125, 0.6598, 0.9431], ["N", "2i", 0.313, 0.4476, 0.3245], ["N", "2i", 0.3677, 0.8496, 0.4373], ["N", "2i", 0.4056, 0.9075, 0.8461], ["H", "2i", 0.1849, 0.4208, 0.5454], ["H", "2i", 0.2339, 0.3809, 0.6674], ["O", "2i", 0.0154, 0.2077, 0.0525], ["O", "2i", 0.0346, 0.7742, 0.3223], ["O", "2i", 0.0732, 0.91, 0.1531], ["O", "2i", 0.1173, 0.5586, 0.8843], ["O", "2i", 0.1281, 0.2543, 0.7957], ["O", "2i", 0.2069, 0.3782, 0.4072], ["O", "2i", 0.2316, 0.4641, 0.6004], ["O", "2i", 0.25, 0.9776, 0.4627], ["O", "2i", 0.2518, 0.6428, 0.9948], ["O", "2i", 0.2952, 0.9757, 0.9423], ["O", "2i", 0.303, 0.461, 0.2235], ["O", "2i", 0.3302, 0.8748, 0.7775], ["O", "2i", 0.3628, 0.7323, 0.5233], ["O", "2i", 0.4165, 0.1174, 0.1649], ["O", "2i", 0.4425, 0.5132, 0.343], ["O", "2i", 0.4849, 0.8256, 0.3418]], "relaxed_in": "r²SCAN", "starting_structure": "a calculated one from the Materials Cloud three-dimensional crystals database, as copied in the data set Massive Atomic Diversity"}, "ground_state": {"method": "r²SCAN", "program": "dft", "energy_above_hull_meV_per_atom": 0, "magnetic_order": "none"}, "notes_on_the_results": {"notes": ["Without the coupling, neither edge is a threefold level that lies clear of the other bands, so no split-off energy is given."]}, "run_times": {"this_property": ["r²SCAN+SOC single point with band energies (52 atoms, 18 k-points, with a search for the band edges over many further k-points): 44 s on 16 vCPUs (AMD EPYC)."]}}